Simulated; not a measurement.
{"material": "amorphous SiO₂/largely crystalline HfO₂ with an oxide layer of 50% La and 50% Sr", "family": "dipole layers between amorphous silica and largely crystalline hafnia", "design": {"dopant": "La", "codopant": "Sr", "share": 50}, "added_cations_1e14_per_cm2": {"La": 3.63, "Sr": 3.63}, "method": "Learned potentials made this structure. NEP89 quenched the two films, and PET-MAD relaxed them, and then, with every mass set to 25 u, melted the middle of the stack at 5000 K, held it at 3200 K for 4.5 ps, cooled it to 1400 K in 9 ps and then to 100 K, and relaxed it. r²SCAN at 500 eV (PAW, Γ point, dipole correction) then relaxed it for up to 12 steps, towards 0.12 eV/Å. Atoms tagged 0 stayed where the potentials put them, and those tagged 2 moved as one body. The undoped stacks' and crystalline oxides' values were calculated beforehand in the DFT code, with the same PAW files. A threshold shift is the vacuum step of a blank, which is the same stack with a layer of HfO₂, less this stack's.", "check_against_measurements": "This method missed its check: for six elements, differences between mean shifts were 0.32 V off, where 0.25 was allowed and predicting no change gives 0.44. That supports a large change's direction, and not its size. The other quantities are unchecked. Measured with Sr alone, in other stacks: the most negative of five caps of unknown dose (Kirsch et al., Applied Physics Letters, 2008), whose shifts were 0.25 to 0.6 V in size (Sivasubramani et al., VLSI Symposium 2007).", "limits": "There is no silicon channel, gate metal or fixed charge, and the layer was put at the interface by hand. The potentials have no explicit long-range electrostatics. PET-MAD's energies favour large dipoles more than r²SCAN's do, so it probably exaggerates differences between layers. The slab's free faces can set its gap. The melt's height is fixed by an assumed volume for each oxide, which the added thickness mostly repeats.", "note": "This is one small glass. Its step scatters from glass to glass by 0.6 to 1.2 V, depending on the layer, so only the mean of many is a prediction. A state's shares are as the DFT code divides it among the atoms, and another division would give other shares.", "zero_of_the_shifts": "The blank only adds HfO₂ to HfO₂, which should shift nothing, yet its vacuum step lies 0.26 ± 0.05 V from that of the stack with no layer, for an unknown cause. So the zero of these shifts is unsure by about that much, and those from the blank were mostly more negative than the measured ones.", "threshold_shift_of_all_cells_V": {"mean": -0.976, "standard_error": 0.083, "cells": 127, "mean_from_the_stack_with_no_layer": -0.716}, "r2SCAN": {"vacuum_step_hafnia_less_silica_eV": -0.08, "slab_gap_eV": 4.248, "highest_filled_state_shares": {"Si": 0.0, "O": 0.96, "Hf": 0.04, "La": 0.0, "Sr": 0.0}, "lowest_empty_state_shares": {"Si": 0.15, "O": 0.7, "Hf": 0.04, "La": 0.05, "Sr": 0.07}, "threshold_shift_V": -1.614, "largest_force_left_eV_per_angstrom": 0.084, "dopants": {"La": {"effective_coordination_number": 5.54, "oxygen_bond_angstrom": 2.422, "share_of_its_oxygens_on_Si": 0.52, "share_of_its_oxygens_on_Hf": 0.62}, "Sr": {"effective_coordination_number": 5.72, "oxygen_bond_angstrom": 2.579, "share_of_its_oxygens_on_Si": 0.4, "share_of_its_oxygens_on_Hf": 0.64}}, "Si_O_Si_bridges": 41, "oxygens_on_one_Si": 14, "O_O_bonds": 0}, "structure_from_the_learned_potentials": {"cell_angstrom": [10.5, 10.5, 29.0], "elements": "Si O O O O O Si O O O O O Si Si O Si O O O Si O O O Si O Si Si Si O O Si Si O Si Si Si O O O Si Si O Si O O Si O O O O O Si O Si O O O O Si O Si O Si O O O O O O O O O O O O O O O Hf Hf O O O O O Hf Hf Hf Hf O O O O O O O Hf O Hf Hf O Hf O Hf Hf O O O O O Hf O O O O O O Hf O O O Hf O O Hf Hf O Hf O O Hf O Hf Hf O Hf O O O O O O Hf Hf La O O O O Sr O O O La La O Sr La O Sr Sr O", "tags": "110111110011111110000100100001110110001000001000001010101010001011100111111222121221212111212211212222212221112112122112121111122212212211122211111111111111111111", "positions_angstrom": [[9.789, 2.431, 11.356], [5.346, 5.358, 12.884], [5.498, 1.942, 7.592], [5.374, 6.114, 10.271], [5.745, 1.142, 11.644], [5.695, 8.316, 11.694], [2.535, 6.908, 9.199], [3.388, 2.253, 12.176], [8.62, 5.064, 6.493], [3.021, 6.167, 7.799], [3.934, 1.607, 9.707], [9.518, 3.876, 10.652], [5.184, 7.708, 10.304], [4.608, 2.12, 11.129], [8.565, 1.645, 11.978], [0.858, 3.878, 13.465], [3.674, 7.931, 9.757], [2.45, 4.68, 5.59], [6.457, 4.384, 7.821], [3.416, 8.642, 6.054], [3.221, 0.674, 7.232], [8.327, 5.774, 9.032], [1.993, 8.897, 6.85], [6.089, 3.212, 6.77], [9.375, 7.546, 17.845], [8.752, 9.887, 7.115], [2.376, 6.126, 6.284], [6.188, 8.374, 7.605], [5.011, 3.895, 5.767], [0.458, 2.639, 12.487], [0.952, 6.41, 11.561], [6.328, 8.334, 13.268], [9.232, 0.253, 5.815], [8.77, 5.281, 10.518], [8.005, 6.961, 17.12], [0.744, 7.982, 7.376], [3.233, 3.182, 7.585], [9.786, 8.64, 7.287], [1.129, 7.695, 8.908], [7.53, 5.58, 7.609], [8.826, 3.444, 6.394], [0.48, 1.343, 7.433], [0.002, 1.269, 5.873], [3.533, 9.895, 5.023], [1.102, 7.707, 12.461], [3.462, 3.5, 5.986], [7.404, 2.807, 5.922], [4.726, 8.61, 6.987], [8.807, 0.345, 8.434], [3.287, 2.171, 5.079], [7.451, 5.118, 11.454], [3.953, 1.818, 8.134], [2.893, 1.008, 14.524], [2.821, 0.724, 5.626], [10.148, 4.358, 14.4], [9.991, 2.781, 5.466], [7.477, 7.153, 13.46], [9.069, 2.975, 7.936], [5.818, 4.999, 11.376], [6.768, 6.92, 7.186], [9.789, 1.638, 8.493], [0.836, 6.633, 6.446], [3.46, 2.333, 13.825], [7.237, 9.408, 6.941], [5.091, 8.056, 14.273], [10.33, 1.639, 10.006], [0.728, 3.108, 16.385], [3.229, 7.18, 5.373], [1.272, 0.677, 5.112], [9.852, 6.354, 11.117], [4.945, 7.131, 18.596], [6.163, 8.518, 9.228], [3.253, 5.467, 17.457], [8.748, 2.379, 20.143], [3.414, 1.7, 20.312], [10.045, 5.355, 23.928], [1.988, 5.361, 23.967], [7.556, 3.613, 22.159], [7.84, 4.022, 19.223], [0.84, 0.106, 23.547], [1.049, 6.321, 18.761], [10.082, 3.605, 21.97], [1.989, 8.855, 23.967], [9.099, 1.586, 15.499], [4.79, 5.367, 23.908], [9.138, 3.404, 16.08], [3.42, 8.86, 22.432], [3.901, 3.542, 19.803], [5.271, 5.309, 17.774], [1.104, 10.301, 17.55], [4.791, 1.866, 23.91], [3.417, 8.93, 20.207], [10.082, 7.107, 21.971], [4.831, 7.112, 21.95], [8.392, 6.101, 15.769], [1.924, 3.723, 19.093], [8.673, 5.363, 22.455], [8.612, 8.653, 20.32], [8.672, 1.863, 22.454], [0.84, 7.108, 23.549], [7.558, 7.115, 22.159], [6.081, 0.115, 23.542], [4.79, 8.864, 23.906], [5.739, 1.528, 17.636], [0.842, 3.607, 23.549], [2.302, 0.107, 22.149], [4.83, 3.61, 21.954], [7.404, 3.018, 17.47], [6.72, 0.394, 18.835], [3.416, 5.463, 20.332], [6.082, 3.614, 23.542], [7.139, 9.715, 13.287], [0.189, 8.904, 15.438], [7.23, 5.365, 23.972], [5.906, 4.327, 19.585], [2.304, 3.61, 22.152], [10.045, 8.863, 23.926], [0.848, 8.205, 17.202], [7.022, 8.181, 16.874], [1.992, 1.856, 23.966], [4.529, 3.222, 17.919], [6.082, 7.115, 23.539], [8.99, 5.405, 20.326], [0.799, 1.316, 19.722], [9.966, 7.245, 19.882], [1.367, 4.768, 17.383], [5.954, 0.568, 15.964], [3.422, 1.86, 22.435], [7.233, 1.866, 23.977], [7.554, 0.116, 22.16], [0.212, 3.121, 19.959], [7.23, 8.866, 23.972], [3.42, 5.362, 22.434], [2.395, 0.038, 19.223], [2.302, 7.11, 22.147], [8.672, 8.866, 22.453], [2.818, 8.183, 17.418], [0.916, 8.665, 19.446], [5.472, 5.638, 15.809], [4.829, 0.113, 21.953], [10.05, 1.857, 23.923], [10.08, 0.103, 21.968], [2.996, 7.159, 19.224], [6.79, 5.444, 14.394], [4.943, 9.014, 16.466], [3.97, 0.333, 17.992], [5.267, 3.6, 10.835], [4.914, 2.811, 14.268], [7.361, 5.808, 18.08], [9.186, 0.146, 19.086], [7.63, 3.727, 14.631], [2.317, 3.56, 14.161], [2.047, 5.976, 10.422], [6.89, 1.514, 13.982], [0.861, 0.81, 15.495], [9.818, 3.996, 18.231], [3.386, 5.991, 14.409], [10.048, 7.118, 14.21], [1.244, 5.242, 12.671], [6.014, 8.967, 20.104], [7.456, 10.29, 10.883], [1.019, 6.355, 16.023]]}, "structure_after_r2SCAN": {"cell_angstrom": [10.5, 10.5, 29.0], "elements": "Si O O O O O Si O O O O O Si Si O Si O O O Si O O O Si O Si Si Si O O Si Si O Si Si Si O O O Si Si O Si O O Si O O O O O Si O Si O O O O Si O Si O Si O O O O O O O O O O O O O O O Hf Hf O O O O O Hf Hf Hf Hf O O O O O O O Hf O Hf Hf O Hf O Hf Hf O O O O O Hf O O O O O O Hf O O O Hf O O Hf Hf O Hf O O Hf O Hf Hf O Hf O O O O O O Hf Hf La O O O O Sr O O O La La O Sr La O Sr Sr O", "tags": "110111110011111110000100100001110110001000001000001010101010001011100111111222121221212111212211212222212221112112122112121111122212212211122211111111111111111111", "positions_angstrom": [[9.71, 2.381, 11.334], [5.194, 5.337, 12.788], [5.498, 1.942, 7.592], [5.317, 6.112, 10.182], [5.625, 1.169, 11.661], [5.59, 8.321, 11.649], [2.5, 6.886, 9.199], [3.246, 2.297, 12.125], [8.62, 5.064, 6.493], [3.021, 6.167, 7.799], [3.883, 1.566, 9.691], [9.418, 3.82, 10.629], [5.116, 7.702, 10.266], [4.492, 2.135, 11.122], [8.476, 1.573, 11.895], [0.731, 3.85, 13.448], [3.606, 7.944, 9.744], [2.45, 4.68, 5.59], [6.457, 4.384, 7.821], [3.416, 8.642, 6.054], [3.221, 0.674, 7.232], [8.32, 5.779, 9.024], [1.993, 8.897, 6.85], [6.089, 3.212, 6.77], [9.181, 7.481, 17.727], [8.752, 9.887, 7.115], [2.376, 6.126, 6.284], [6.188, 8.374, 7.605], [5.011, 3.895, 5.767], [0.333, 2.582, 12.505], [0.911, 6.344, 11.539], [6.228, 8.31, 13.214], [9.232, 0.253, 5.815], [8.7, 5.238, 10.513], [7.798, 6.93, 17.024], [0.744, 7.982, 7.376], [3.233, 3.182, 7.585], [9.786, 8.64, 7.287], [1.103, 7.68, 8.904], [7.53, 5.58, 7.609], [8.826, 3.444, 6.394], [0.48, 1.343, 7.433], [0.002, 1.269, 5.873], [3.533, 9.895, 5.023], [1.067, 7.645, 12.422], [3.462, 3.5, 5.986], [7.404, 2.807, 5.922], [4.726, 8.61, 6.987], [8.807, 0.345, 8.434], [3.287, 2.171, 5.079], [7.345, 5.076, 11.39], [3.953, 1.818, 8.134], [2.698, 0.934, 14.394], [2.821, 0.724, 5.626], [9.982, 4.391, 14.293], [9.991, 2.781, 5.466], [7.362, 7.117, 13.343], [9.069, 2.975, 7.936], [5.709, 4.986, 11.302], [6.768, 6.92, 7.186], [9.789, 1.638, 8.493], [0.836, 6.633, 6.446], [3.297, 2.288, 13.782], [7.237, 9.408, 6.941], [4.989, 8.004, 14.197], [10.342, 1.64, 9.995], [0.5, 3.092, 16.263], [3.229, 7.18, 5.373], [1.272, 0.677, 5.112], [9.798, 6.284, 11.124], [4.727, 7.092, 18.483], [6.122, 8.515, 9.216], [3.05, 5.396, 17.267], [8.538, 2.345, 20.017], [3.186, 1.657, 20.185], [9.802, 5.312, 23.798], [1.745, 5.318, 23.837], [7.313, 3.57, 22.029], [7.625, 3.986, 19.107], [0.597, 0.062, 23.418], [0.86, 6.302, 18.666], [9.84, 3.561, 21.84], [1.746, 8.811, 23.837], [8.888, 1.58, 15.413], [4.547, 5.324, 23.779], [8.937, 3.401, 15.985], [3.178, 8.816, 22.302], [3.678, 3.495, 19.678], [5.065, 5.263, 17.676], [0.959, 10.296, 17.417], [4.548, 1.823, 23.78], [3.172, 8.892, 20.093], [9.839, 7.064, 21.841], [4.588, 7.068, 21.82], [8.199, 6.079, 15.671], [1.706, 3.69, 18.964], [8.43, 5.319, 22.325], [8.371, 8.606, 20.186], [8.43, 1.819, 22.325], [0.598, 7.064, 23.419], [7.316, 7.071, 22.029], [5.838, 0.072, 23.412], [4.547, 8.821, 23.776], [5.542, 1.497, 17.53], [0.599, 3.563, 23.42], [2.059, 0.064, 22.019], [4.587, 3.567, 21.824], [7.189, 3.01, 17.332], [6.554, 0.432, 18.754], [3.197, 5.416, 20.193], [5.84, 3.57, 23.412], [7.046, 9.684, 13.232], [-0.042, 8.899, 15.346], [6.987, 5.321, 23.842], [5.696, 4.279, 19.473], [2.062, 3.567, 22.022], [9.803, 8.82, 23.797], [0.642, 8.192, 17.103], [6.833, 8.166, 16.798], [1.749, 1.813, 23.837], [4.315, 3.174, 17.806], [5.84, 7.071, 23.409], [8.768, 5.366, 20.197], [0.592, 1.301, 19.601], [9.734, 7.212, 19.766], [1.153, 4.752, 17.281], [5.774, 0.498, 15.885], [3.179, 1.816, 22.305], [6.99, 1.823, 23.847], [7.312, 0.073, 22.03], [-0.01, 3.097, 19.841], [6.987, 8.822, 23.843], [3.178, 5.318, 22.305], [2.19, 0.016, 19.119], [2.059, 7.066, 22.018], [8.43, 8.822, 22.323], [2.611, 8.124, 17.302], [0.654, 8.668, 19.301], [5.306, 5.591, 15.721], [4.586, 0.069, 21.824], [9.807, 1.813, 23.793], [9.838, 0.06, 21.838], [2.801, 7.123, 19.124], [6.629, 5.438, 14.314], [4.735, 8.958, 16.382], [3.831, 0.25, 17.933], [5.148, 3.596, 10.742], [4.745, 2.746, 14.253], [7.144, 5.77, 17.963], [8.998, 0.105, 18.99], [7.474, 3.726, 14.492], [2.166, 3.504, 14.17], [2.002, 5.921, 10.385], [6.744, 1.48, 13.956], [0.648, 0.781, 15.37], [9.602, 3.991, 18.106], [3.21, 5.918, 14.45], [9.889, 7.085, 14.115], [1.206, 5.155, 12.612], [5.782, 9.012, 19.963], [7.309, 10.292, 10.869], [0.821, 6.357, 15.92]]}, "run_times": ["melt and quench of 2 cells with the learned potential PET-MAD, 64 runs (162 atoms): 2,197 to 5,242 s each on 4 vCPUs (AMD EPYC, Intel Xeon).", "r²SCAN relaxation, 128 runs (162 atoms): 117 to 1,333 s each on 16 vCPUs (AMD EPYC, Intel Xeon).", "HSE06 single point, 4 runs (162 atoms): 443 to 691 s each on 16 vCPUs (AMD EPYC)."]}